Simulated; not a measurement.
{"formula": "BaPd2", "space_group": "Fd-3m", "property": "optical response and colour of a metal", "method": {"name": "r²SCAN", "program": "dft", "known_error": "In our tests on 21 metals, its reflectance near 633 nm missed the measured one by 4 percentage points in the median, but by 19 to 28 in copper, TiN and AuAl₂, and in an earlier test by 38 in VN."}, "notes": ["The spectrum is that of independent particles, without local fields or spin–orbit coupling. The free electrons' damping isn't calculated, but taken as 0.1 eV. The transitions between bands are smeared by 0.1 eV, and their lifetimes, which would smooth peaks and dips, are left out.", "A reflectance is a flat surface's at normal incidence, and the colour is that of its mirror reflection in daylight. They and ε are means over polarisations. The film is free-standing and has that mean ε, and the sunlight is AM1.5G. The sphere is far smaller than the wavelength, and a value for a range is a mean over photon energy. The dip is the lowest clear local minimum from 390 to 750 nm, and its place is only rough.", "The lowest plasmon is taken as the first energy at which ε₁ rises through zero with an ε₂ under 2, or under 5 if that zero is sharp. The strongest peak of energy loss can lie far higher. Over 8 eV ε₁ often grazes zero, so the plasmon can be many eV wide, and another zero could have counted. Its energy hasn't been tested against measurement."], "structure": {"origin_choice": 2, "cell": {"a": 8.013}, "sites": [["Ba", "8a", 0.125, 0.125, 0.125], ["Pd", "16d", 0.5, 0.5, 0.5]], "relaxed_in": "r²SCAN", "starting_structure": "a calculated one from the Materials Project"}, "values": {"unscreened_plasma_energy_of_free_electrons_eV": 2.0, "lowest_plasmon_eV": 8.06, "interband_onset_eV": 0.31, "reflectance_percent": {"450 nm": 45, "550 nm": 50, "633 nm": 54, "650 nm": 55}, "permittivity_at_633_nm": {"ε1": 5.9, "ε2": 25}, "dip_in_reflectance": {"wavelength_nm": 400, "reflectance_percent": 42}, "interband_ε2": {"0.5 eV": 8.4, "0.75 eV": 22, "1 eV": 16, "1.25 eV": 16, "1.5 eV": 18, "2 eV": 24, "3 eV": 13, "5 eV": 7.5}, "colour_CIELAB": {"L*": 77, "a*": 0, "b*": 5, "C*": 5}, "sunlight_absorbed_by_an_opaque_piece_percent": 51, "daylight_through_a_10_nm_film_percent": 23, "absorption_of_a_small_sphere_in_water_um2_per_um3": {"400 to 700 nm": 14, "700 to 1350 nm": 3.4}, "mean_interband_ε2_from_800_to_2500_nm": 17}, "ground_state": {"method": "r²SCAN", "program": "dft", "energy_above_hull_meV_per_atom": 0, "magnetic_order": "none"}, "notes_on_the_results": {"notes": ["The mean ε₁ first rises through zero at 0.33 eV, but with an ε₂ of 11 that is too damped to count as a plasmon. The lowest zero that is sharp, or has little loss, is the plasmon at 8.06 eV.", "Up to 8 eV, the mean ε₂ of the transitions between bands has local peaks of 22 at 0.8 eV and 27 at 1.9 eV. It first reaches 1 at 0.31 eV. A clear window, in which it stays under 1 just above the plasmon, is looked for only where the plasmon lies under 5 eV.", "The absorption of a small sphere of it in water has no strong, clear peak between 0.5 and 5 eV, but rises to 71 μm² per μm³ by 5 eV. The sphere's plasmon needs ε₁ near −3.5 and a small ε₂."]}, "run_times": {"this_property": ["r²SCAN single point with independent-particle optics (6 atoms, 8×8×8 k-mesh, 67 empty bands): 2.3 min on 4 vCPUs (AMD EPYC)."]}}